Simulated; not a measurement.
{"formula": "K2CdI2Br2", "space_group": "Ama2", "property": "band gap", "method": {"name": "HSE06, without phonons or spin–orbit coupling, but for the values that name the coupling", "program": "dft"}, "notes": ["HSE06's band edges were sought on its k-mesh, at points where the ground state's bands lie at or near their edges, and where its own levels pointed to a narrower gap. So a place that symmetry doesn't fix is usually taken from those bands, and is only rough.", "The change that spin–orbit coupling makes to the gap is from HSE06 made self-consistent with it.", "Coordinates of k are in the reciprocal axes of the conventional cell."], "values": {"band_gap_eV": 4.26, "gap_type": "indirect, but nearly direct", "valence_top_at": "near k = (0.17, 0, 0)", "conduction_bottom_at": "Γ", "least_direct_gap_eV": 4.27, "least_direct_gap_at": "Γ", "band_gap_with_spin_orbit_eV": 3.99, "gap_type_with_spin_orbit": "direct, or nearly so", "least_direct_gap_with_spin_orbit_eV": 3.99}, "structure": {"cell": {"a": 11.311, "b": 11.184, "c": 8.238}, "sites": [["K", "4a", 0, 0, 0], ["K", "4b", 0.25, 0.1907, 0.4626], ["Cd", "4b", 0.25, 0.2804, 0.9608], ["I", "8c", 0.0483, 0.291, 0.1547], ["Br", "4b", 0.25, 0.0701, 0.8164], ["Br", "4b", 0.25, 0.4427, 0.7319]], "relaxed_in": "r²SCAN+rVV10", "starting_structure": "a calculated one, made by putting other elements into a structure from the Materials Project or the Crystallography Open Database and relaxing it with the learned potential PET-OMat"}, "ground_state": {"method": "r²SCAN+rVV10", "program": "dft", "energy_above_hull_meV_per_atom": 11, "band_gap_eV": 3.7, "band_gap_with_spin_orbit_eV": 3.45, "magnetic_order": "none"}, "notes_on_the_results": {"notes": ["At their nearest, the two edges' k-points lie 0.09 Å⁻¹ apart."], "on_the_method": {"known_error": "In our tests on ten ionic halides to which it gave 4 to 6 eV, HSE06 was 1.1 to 2.6 eV narrower than the measured band gap."}}, "run_times": {"this_property": ["HSE06 single point with band energies, 2 runs (14 atoms): 31 s (8 k-points, bands at 2 k-points) and 43 s (16 k-points, bands at 4 k-points) on 16 vCPUs (Intel Xeon).", "HSE06+SOC single point with band energies (14 atoms, 8 k-points, bands at 2 k-points): 2.4 min on 32 vCPUs (Intel Xeon).", "Together these used 95 vCPU-minutes."]}}